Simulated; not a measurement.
{"formula": "CaNiGe", "space_group": "P2_1/c", "property": "band gap", "method": {"name": "HSE06, without phonons or spin–orbit coupling", "program": "dft", "known_error": "In our tests HSE06 closed several narrow gaps, of up to 0.3 eV, and an optical one of 0.75 eV. A zero can also be false where the real crystal has a lower symmetry."}, "values": {"band_gap_eV": 0.0}, "structure": {"cell": {"a": 5.988, "b": 5.948, "c": 7.441, "beta": 119.5}, "sites": [["Ca", "4e", 0.2002, 0.1407, 0.3915], ["Ni", "4e", 0.387, 0.5954, 0.322], ["Ge", "4e", 0.2612, 0.6421, 0.5668]], "relaxed_in": "r²SCAN", "starting_structure": "a calculated one from the Alexandria database"}, "ground_state": {"method": "r²SCAN", "program": "dft", "energy_above_hull_meV_per_atom": 0, "band_gap_eV": 0.0, "magnetic_order": "none"}, "run_times": {"this_property": ["HSE06 single point with band energies (12 atoms, 80 k-points, bands at 10 k-points): 46 s on 16 vCPUs (AMD EPYC)."]}}